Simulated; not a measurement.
{"formula": "TaV2Mn3", "space_group": "P4/mmm", "property": "orbital make-up of the electronic states", "method": {"name": "r²SCAN, with Löwdin's projections of the states", "program": "our DFT code", "known_error": "In our tests on 61 crystals, our DFT code and VASP agreed within 0.05 eV on a centre and 1 point on a share nine times in ten, but another choice of orbitals often changes a share by 10 to 60% of itself, and typically moves a centre by 0.1 eV, or by 0.3 for an early metal's d and 0.7 for a metal's p."}, "notes": ["Our DFT code projects the states on free atoms' orbitals, made orthogonal by Löwdin's method, and our own script averages over energy, so counts and shares are approximate.", "A shell's centre is the mean energy of the middle 80% of its filled states, over all its element's atoms, and its marks are the means around their 10% and 90% points. Its count includes its share of the bonds, so a formally empty shell has one too.", "Energies are from the Fermi level, and states are counted down to −12 eV, or −17 for Ta 5d and V 3d. A shell may have gaps between its marks, so its centre is a mean and needn't be a level. Weight in a distant band can pull a mark far out, and the centre too.", "Densities of states are of both spins, and are converged to about 5%, except beside narrow peaks and in dips. Those at the Fermi level are averaged over about 0.1 eV, so beside a steep edge they take in its tail.", "The rest of the states lies in shells that aren't named, such as most elements' outer s, or in no orbital, as between the atoms. Most metals' empty p shells aren't projected on, so their neighbours' counts and shares take in part of that weight.", "These states are calculated without spin–orbit coupling, which would split Ta 5d.", "The remaining notes are on the crystal's structure and ground state.", "r²SCAN can give a metal moments that are too large, or that the real one lacks, and can choose the wrong order.", "r²SCAN's large moments on V made several metals' volumes over 5% too large in our tests."], "values": {"filled_shells": {"Ta 5d": {"electrons_per_atom": 4.2, "centre_eV": -2.2, "lower_mark_eV": -4.3, "upper_mark_eV": -0.6}, "V 3d": {"electrons_per_atom": 3.9, "centre_eV": -1.94, "lower_mark_eV": -3.7, "upper_mark_eV": -0.6}, "Mn 3d": {"electrons_per_atom": 5.8, "centre_eV": -2.44, "lower_mark_eV": -3.8, "upper_mark_eV": -0.9}}, "states_at_the_fermi_level_per_eV_per_atom": 0.42, "mean_states_per_eV_per_atom_in_ranges_from_the_fermi_level": {"−1.5 to 0 eV": 1.05, "−0.3 to 0 eV": 0.52, "0 to 0.3 eV": 0.39, "0 to 1.5 eV": 0.79}, "shares_at_the_fermi_level_percent": {"Mn 3d": 32, "V 3d": 25, "Ta 5d": 20, "the rest": 23}, "states_at_the_fermi_level_per_eV_per_atom_of_its_element": {"Ta 5d": 0.49, "V 3d": 0.32, "Mn 3d": 0.27}}, "structure": {"cell": {"a": 2.955, "c": 9.58}, "sites": [["Ta", "1a", 0, 0, 0], ["V", "2g", 0, 0, 0.3415], ["Mn", "1d", 0.5, 0.5, 0.5], ["Mn", "2h", 0.5, 0.5, 0.1905]], "relaxed_in": "r²SCAN", "starting_structure": "a calculated one from the Alexandria database"}, "ground_state": {"method": "r²SCAN", "program": "our DFT code", "energy_above_hull_meV_per_atom": 40, "magnetic_order": "antiferromagnetic"}, "notes_on_the_results": {"notes": ["Within 1.5 eV of the Fermi level the density of states, per eV and atom and averaged over about 0.1 eV, is highest (1.57) at the upper end of that range. Within 1.5 eV of the Fermi level it is lowest (0.38) at +0.10 eV."]}, "run_times": {"this_property": ["Our DFT code, r²SCAN single point with density of states (12 atoms, 432 k-points, 1,936-point k-mesh for the density of states, spin-polarised): 40 s on 16 vCPUs (AMD EPYC)."]}}